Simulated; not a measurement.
{"title": "Diffusion of Li through Nb, by vacancies", "series": ["Guests in Nb, on the host's site", "Li in elemental metals, on the host's site"], "method": "Plane-wave PAW DFT in our DFT code, in a neutral periodic cell of the ideal crystal, of fixed size, at 0 K, with no zero-point energy or spin–orbit coupling. The learned potential PET-OMat-S 1.0 proposed starting structures, and gives none of the values. r²SCAN relaxed them with quicker settings: a 2×2×2 k-mesh, a smearing of 0.2 eV, coarser grids, larger cores for a host's late metals, and plane waves that fade out around 390 eV. r²SCAN's energies are single points at those structures, on a 5×5×5 mesh (interpolated from a coarser one) with that cutoff at 390 eV and a search for lower electronic and magnetic states, and are extrapolated from a smearing of 0.1 eV to none. PBEsol, RPBE and optB86b-vdW gave single points on the coarse mesh, with spin only where r²SCAN has moments and with those structures stretched to each one's own lattice, and take r²SCAN's correction for the mesh.", "search": "The potential found 4 forms and tried 20 paths between them. r²SCAN then made 4 relaxations, screened the saddles that could matter by single points, and made 3 climbing-image elastic bands, from bent starts. No saddle's vibrations were calculated. The search allows one vacancy, within 5.2 Å of the guest, and at most one host atom on a wrong site, so it leaves out clusters of vacancies. This is diffusion through the perfect lattice, while in a real film grain boundaries are often much faster.", "definitions": "The migration barrier is the highest saddle of the lowest path found on which the guest can travel without end, over the defect's lowest form. The pair has to travel as a whole, so the vacancy must also get round the guest, or leave it and come back. A binding energy is positive where the two attract. The activation energies are the highest saddle over the lone guest on its site, with and without the cost of making the vacancy, and hold at low temperature while few guests are paired. But where a vacancy costs less than the binding energy, most guests on these sites are paired in equilibrium, so the one with equilibrium vacancies counts from the pair, and equals the migration barrier. Clusters aren't allowed for. A guest that prefers another sort of site has to pay that difference too. A removed host atom joins the host. A relaxation volume is by how much the defect would swell a free crystal, and directions are on the conventional cell's three axes.", "known_errors": "Against measurements, the main method's activation energies were 7% off on average (0.23 eV, and at worst 32% too low, for Pt in Pt) for self-diffusion in 9 metals, and 6% off on average (0.22 eV, and at worst 17% too high, for Al in Zr) for 14 solutes in Ni, W, Ti and Zr. Differences between guests in one host were off by 0.28 eV, which is 74% of their mean size, and 10 of the 11 over 0.3 eV had the right sign. That misses our mark for the differences. The barrier wasn't checked apart from the other terms. In tests, a final mesh 1.6 times as dense moved 9 barriers by 0.01 eV on average (0.4% of their size, and 0.03 eV at most), and 21 vacancies' formation energies by 0.03 eV on average (1.4% of their size, and 0.13 eV at most). Cells of twice the size moved 14 barriers by 0.09 eV on average (3.0% of their size, and 0.39 eV at most), and 12 vacancies' formation energies by 0.07 eV on average (2.3% of their size, and 0.29 eV at most). VASP in our DFT code's place moved 7 barriers by 0.01 eV on average (0.3% of their size, and 0.02 eV at most), and 4 vacancies' formation energies by 0.01 eV on average (0.3% of their size, and 0.02 eV at most). The search can miss a lower path or form. Of 53 routes that a test searched again, twice as hard and with other potentials, 4 ended with a saddle or a resting form over 0.1 eV lower, and 2 with one that much higher, by up to 23% of the barrier. Binding energies are less sure in proportion. The denser mesh moved 7 of them by 0.03 eV on average (9% of their size, and 0.06 eV at most), and the larger cells moved 10 by 0.04 eV (10%, and 0.14 eV at most).", "host": {"name": "Nb", "structure": "body-centred cubic", "space_group": "Im-3m (229)", "r²SCAN lattice constants, Å": [3.304, 3.304, 3.304], "r²SCAN bulk modulus, GPa": 175, "supercell": "108 sites, at least 14.02 Å from their images"}, "values": {"migration barrier, eV": {"r²SCAN": 0.61, "PBEsol": 0.62, "RPBE": 0.6, "optB86b-vdW": 0.61}, "vacancy's formation energy, eV": {"r²SCAN": 2.79, "PBEsol": 2.86, "RPBE": 2.61, "optB86b-vdW": 2.8}, "activation energy with equilibrium vacancies, eV": {"r²SCAN": 3.18, "PBEsol": 3.26, "RPBE": 3.0, "optB86b-vdW": 3.19}, "binding energy of the lowest pair, eV": {"r²SCAN": 0.21, "PBEsol": 0.23, "RPBE": 0.21, "optB86b-vdW": 0.22}, "activation energy at a fixed concentration of vacancies, eV": {"r²SCAN": 0.4, "PBEsol": 0.4, "RPBE": 0.39, "optB86b-vdW": 0.39}, "r²SCAN binding energy of a pair 4.67 Å apart, partly with the quicker settings, eV": 0.0, "the path's highest hop that moves the guest": {"in which": "the guest moves 2.57 Å", "its top over the lowest pair, eV": {"r²SCAN": 0.3, "PBEsol": 0.32, "RPBE": 0.3, "optB86b-vdW": 0.32}}, "directions": "That barrier is for travel in all three dimensions.", "agreement": "r²SCAN, PBEsol, RPBE and optB86b-vdW put the migration barrier from 0.60 to 0.62 eV, a spread of 3% of r²SCAN's value."}, "rates": {"about": "Each is log₁₀ of a rate in s⁻¹, as ν exp(−E/kT) with that functional's energy. ν is 2.2 THz, the frequency in a sine-shaped well of the limiting hop's r²SCAN height, length and mass. That leaves out the entropy and the number of equivalent hops, which can add two or more decades, and an error of 0.1 eV is 0.75 decades at 400 °C.", "one pair's passages over the highest saddle": {"100 °C": {"r²SCAN": 4.1, "PBEsol": 4.0, "RPBE": 4.3, "optB86b-vdW": 4.2}, "400 °C": {"r²SCAN": 7.8, "PBEsol": 7.7, "RPBE": 7.9, "optB86b-vdW": 7.8}, "800 °C": {"r²SCAN": 9.5, "PBEsol": 9.4, "RPBE": 9.5, "optB86b-vdW": 9.5}}, "one guest atom's, with equilibrium vacancies": {"100 °C": {"r²SCAN": -30.6, "PBEsol": -31.6, "RPBE": -28.2, "optB86b-vdW": -30.8}, "400 °C": {"r²SCAN": -11.5, "PBEsol": -12.0, "RPBE": -10.1, "optB86b-vdW": -11.6}, "800 °C": {"r²SCAN": -2.6, "PBEsol": -2.9, "RPBE": -1.7, "optB86b-vdW": -2.6}}}, "the lowest form, in r²SCAN": {"form": "The guest is on a site of Nb, 0.12 Å from its centre. Empty site: Nb (3.4 Å from the guest).", "guest's nearest atoms' distances, Å": {"Nb": [2.81, 2.82, 2.82, 2.83, 2.86, 2.86, 2.86, 2.88, 3.18, 3.25, 3.25, 3.26, 3.26]}, "guest's Bader charge, e": 0.81, "guest's Bader volume, Å³": 3.1, "guest's moment, μB": 0.0, "relaxation volume, Å³": -12.1, "atoms around the guest (x y z from it, Å)": "Nb -1.53 -1.67 1.67; Nb -1.53 1.67 1.67; Nb -1.53 -1.67 -1.67; Nb -1.54 1.67 -1.67; Nb 1.86 -1.54 -1.54; Nb 1.86 1.54 1.54; Nb 1.84 1.55 -1.55; Nb 1.88 -1.54 1.54; Nb -3.18 0.00 0.00; Nb 0.14 0.00 3.25; Nb 0.14 -3.25 0.00; Nb 0.13 0.01 -3.25; Nb 0.13 3.25 -0.01"}, "the highest saddle, in r²SCAN": {"on a hop in which": "an atom of Nb moves 2.65 Å", "that atom's nearest atoms' distances, Å": {"Nb": [2.79, 2.8, 2.8, 2.81, 2.81, 2.84, 3.47, 3.47, 3.48, 3.51, 3.52], "Li": [3.4]}, "guest's nearest atoms' distances, Å": {"Nb": [2.81, 2.86, 2.86, 2.91, 2.91, 2.93, 3.0, 3.12, 3.18, 3.19, 3.4, 3.44, 3.44, 3.44]}, "guest's Bader charge, e": 0.83, "guest's Bader volume, Å³": 3.3, "guest's moment, μB": 0.0, "relaxation volume, Å³": -10.1, "atoms around the guest (x y z from it, Å)": "Nb 1.50 -1.50 1.84; Nb -1.83 -1.56 -1.55; Nb 1.56 1.83 -1.55; Nb -1.78 -1.50 1.75; Nb 1.50 1.78 1.75; Nb -1.74 1.74 -1.58; Nb -1.76 1.76 1.69; Nb -0.04 0.04 -3.12; Nb -0.20 -3.18 0.09; Nb 3.18 0.21 0.09; Nb 2.35 -2.35 -0.73; Nb -3.44 0.14 0.06; Nb -0.14 3.44 0.06; Nb -0.12 0.11 3.44"}, "path": {"about": "Energies here are r²SCAN's with the quicker settings, over form A, which is the lowest with the final ones. These hops can be repeated without end, and each round advances the guest by 0.95 Å along [1 -1 1] on average.", "forms": {"A": {"energy, eV": 0.0, "form": "The guest is on a site of Nb, 0.12 Å from its centre. Empty site: Nb (3.4 Å from the guest)."}, "B": {"energy, eV": -0.03, "form": "The guest is on a site of Nb, 0.15 Å from its centre. Empty site: Nb (2.7 Å from the guest)."}, "C": {"energy, eV": 0.21, "form": "The guest is on a site of Nb, 0.05 Å from its centre. Empty site: Nb (4.6 Å from the guest)."}}, "hops": [{"from": "B", "to": "C", "in which": "an atom of Nb moves 2.65 Å", "top, eV": 0.65}, {"from": "C", "to": "B", "in which": "an atom of Nb moves 2.65 Å", "top, eV": 0.65}, {"from": "B", "to": "B", "in which": "the guest moves 2.57 Å", "top, eV": 0.28}]}, "run_times": ["r²SCAN relaxation of the perfect supercell, in our DFT code (108 atoms): 98 s on 16 vCPUs (AMD EPYC).", "r²SCAN single points at the full cutoff, on the fine mesh with a search for lower electronic states, and on the coarse mesh, in our DFT code, 8 runs (107 to 108 atoms): 698 to 1,213 s each on 16 vCPUs (AMD EPYC, Intel Xeon).", "single points in PBEsol, RPBE, optB86b-vdW, in our DFT code, 4 runs (107 to 108 atoms): 170 to 1,576 s each on 8 vCPUs (AMD EPYC, AMD EPYC 9755, Intel Xeon).", "relaxations of a reference crystal or molecule in each functional, in our DFT code, 4 runs (1 to 2 atoms): 5 to 13 s each on 8 vCPUs (AMD EPYC).", "a search for forms and paths with the learned potential PET-OMat-S 1.0, which only proposes structures (107 atoms): 183 s on 8 vCPUs (AMD EPYC).", "a stretch of the search for the lowest path, which is many r²SCAN relaxations and elastic bands, in our DFT code, 2 runs (107 atoms): 326 to 3,164 s each on 16 vCPUs (AMD EPYC, Intel Xeon).", "a search for single sites' forms with the learned potential PET-OMat-S 1.0, which only proposes structures, 2 runs (107 to 108 atoms): 33 to 119 s each on 4 vCPUs (AMD EPYC, Intel Xeon).", "r²SCAN relaxations of one site, in our DFT code, 2 runs (107 to 108 atoms): 88 to 119 s each on 8 vCPUs (AMD EPYC)."]}